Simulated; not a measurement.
{"formula": "Ca2CoIr3", "space_group": "R-3m", "property": "electric field gradients and quadrupole couplings", "method": {"name": "r²SCAN", "program": "dft", "known_error": "These runs use the DFT code's usual PAW data, as the ground state did."}, "notes": ["The gradients are for atoms at rest. Vzz is the tensor's principal value of largest size. A coupling is the size of eQVzz/h, for the isotope's tabulated quadrupole moment Q (Stone, IAEA, INDC(NDS)-0833, 2021).", "Spin–orbit coupling is left out, which can move the gradients at and beside Ir. In our tests it moved some heavy elements' by next to nothing, and Bi's in Bi₂Se₃ by over half.", "The gradients are those of the magnetic state, whose order, uneven filling of the orbitals or slight distortion can give a site a gradient or an asymmetry that the structure's symmetry forbids. Where it makes a site's atoms differ, the largest is given. An NQR line leaves out the hyperfine field of that order, which would split it.", "The remaining notes are on the crystal's structure and ground state.", "r²SCAN puts the magnetic metals Cr, Fe and Co too low in energy beside many of their compounds, so one that has been made can seem unstable, most of all where that element is among its competing phases.", "r²SCAN can give a metal moments that are too large, or that the real one lacks, and can choose the wrong order."], "caution": "Some of these results are doubtful; see the notes after them.", "structure": {"cell": {"a": 5.343, "c": 12.512}, "sites": [["Ca", "6c", 0, 0, 0.3757], ["Co", "3a", 0, 0, 0], ["Ir", "9d", 0.5, 0, 0.5]], "relaxed_in": "r²SCAN", "starting_structure": "a calculated one from the Alexandria database"}, "values": {"sites": {"Ca": {"Vzz_1e21_V_per_m2": -0.54, "asymmetry": 0.0, "isotope": "43Ca", "quadrupole_coupling_size_MHz": 0.535, "highest_NQR_line_MHz": 0.115}, "Co": {"Vzz_1e21_V_per_m2": -6.29, "asymmetry": 0.0, "isotope": "59Co", "quadrupole_coupling_size_MHz": 63.9, "highest_NQR_line_MHz": 13.7}, "Ir": {"Vzz_1e21_V_per_m2": -20.4, "asymmetry": 0.52, "Vzz_axis": "at 41° to its shortest bond (to Co)", "isotope": "191Ir", "quadrupole_coupling_size_MHz": 402, "highest_NQR_line_MHz": 210}}}, "ground_state": {"method": "r²SCAN", "program": "dft", "energy_above_hull_meV_per_atom": 23, "magnetic_order": "ferromagnetic"}, "notes_on_the_results": {"notes": ["By Löwdin's projections in the DFT code, Ir's d orbitals hold 8.06 electrons, and dxy + dx²−y² − (dxz + dyz)/2 − dz² is +0.33, with z along the axis of Vzz. These counts move charge from anions to cations, so they compare only between sites with like neighbours, and to about 0.03 electron. A positive imbalance makes Vzz more positive, but uneven p orbitals, which aren't counted, often outweigh it.", "The gradient at Ir is less sure than the known error says.", "At Ca and Co, a coarser mesh of k-points may change the gradient by up to a quarter, or by 0.04 × 10²¹ V/m² where it is small."]}, "run_times": {"this_property": ["r²SCAN single point with electric field gradients (6 atoms, 16×16×16 k-mesh, spin-polarised): 71 s on 16 vCPUs (Intel Xeon).", "r²SCAN single point with electric field gradients on a coarser k-mesh as a check (6 atoms, 12×12×12 k-mesh, spin-polarised): 61 s on 4 vCPUs (Intel Xeon).", "r²SCAN single point (6 atoms, 1,024 k-points, spin-polarised): 86 s on 4 vCPUs (Intel Xeon).", "Together these used 29 vCPU-minutes."]}}